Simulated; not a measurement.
{"formula": "Cr2(SO4)3", "space_group": "R-3", "property": "effective masses", "method": {"name": "r²SCAN+U without spin–orbit coupling or phonons, as the bare bands' conductivity masses, averaged over each edge's carriers at 300 K", "program": "The DFT code and BoltzTraP2 26.3.1"}, "notes": ["A carrier's mass is the harmonic mean over directions.", "The distance to the next band is the least at one k-point, among the states within 0.1 eV of the edge.", "The moments are held in their order, which a real crystal may have lost at 300 K. Another order, even of nearly the same energy, can halve or double a heavy mass.", "These masses can depend strongly on the U, and with the same U two codes differed by a quarter in one of our tests. Real carriers in such a crystal may hop as small polarons, which are left out.", "Coordinates of k are in the reciprocal axes of the conventional cell.", "The remaining notes are on the crystal's structure and ground state.", "In our tests on oxides, the gap in r²SCAN with a U missed measured ones by 0.5 eV on average, and was about as often too wide as too narrow.", "r²SCAN+U can choose the wrong magnetic order, or give one to a crystal that really has none."], "caution": "Some of these results are doubtful; see the notes after them.", "values": {"electron_mass_mₑ": 4.4, "electron_masses_by_direction_mₑ": {"in the ab plane": 4.7, "along c": 3.8}, "electron_density_of_states_mass_mₑ": 11, "effective_density_of_conduction_states_at_300_K_per_cm3": 8.8e+20, "conduction_bottom_at": "zone-boundary point k = (0, 0.5, 1)", "distance_to_the_next_conduction_band_of_its_spin_eV": 0.0, "hole_mass_mₑ": 14, "hole_masses_by_direction_mₑ": {"in the ab plane": 13, "along c": 15}, "hole_density_of_states_mass_mₑ": 13, "effective_density_of_valence_states_at_300_K_per_cm3": 1.2e+21, "valence_top_at": "zone-boundary point k = (0.5, 0, 0.5)", "distance_to_the_next_valence_band_of_its_spin_eV": 0.04}, "structure": {"cell": {"a": 8.139, "c": 22.098}, "sites": [["Cr", "6c", 0, 0, 0.1439], ["Cr", "6c", 0, 0, 0.3484], ["S", "18f", 0.0023, 0.2907, 0.7493], ["O", "18f", 0.0086, 0.8022, 0.1926], ["O", "18f", 0.0373, 0.2071, 0.0889], ["O", "18f", 0.0865, 0.2268, 0.7018], ["O", "18f", 0.0869, 0.2293, 0.4]], "relaxed_in": "r²SCAN+U (U = 1 eV on Cr)", "starting_structure": "a measured one from the Crystallography Open Database"}, "ground_state": {"method": "r²SCAN+U", "program": "dft", "energy_above_hull_meV_per_atom": 0, "magnetic_order": "antiferromagnetic"}, "notes_on_the_results": {"on_the_method": {"known_error": "We have no test on magnets or on bands as narrow as its electrons' and holes', whose masses depend strongly on the functional and the U, and whose real carriers often hop as small polarons."}}, "run_times": {"this_property": ["r²SCAN+U single point with band energies, 5 runs (34 atoms, 98 k-points, spin-polarised): from 25 s (bands at 23 k-points) to 3.9 min (bands at 320 k-points) on 16 vCPUs, summing to 11 min.", "BoltzTraP2, band interpolation and Boltzmann transport (34 atoms, 20 bands, 265 irreducible k-points): 7 s on 4 vCPUs (AMD EPYC).", "Together these used 3.0 vCPU-hours."]}}